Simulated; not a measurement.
{"series": "Loss of OtBu from MO(OtBu)3 as a radical, in the gas", "what_changes": "the central atom, M", "about": "These values are gathered from the members' own records, and the series may have further members that aren't given here. A pair of members is compared in the methods that have both. The methods disagree on it if two put it in opposite orders, each by more than any stated margin, and it's otherwise too close to tell if one is within that margin. Signs are counted likewise. A percentage is null where the mean size is within the margin. Agreement between methods doesn't show that they're right.", "quantities": [{"quantity": "the reaction's enthalpy at 298 K, in kJ/mol", "methods_and_checks": ["Single points, in Gaussian bases, on PBE0-D3(BJ) structures, with shared vibrational and spin–orbit terms. CCSD(T) is in a triple-zeta basis, with MP2's correction to quadruple zeta. A member may never have been made. The check that follows covers only the members that are marked as within it. On 30 measured transition metals' bond enthalpies (nearly all to F, Cl or methyl, and none of them to Zr or Hf), ωB97M-V is off by a mean of 18 kJ/mol (4.8%), and passes the marks that were set beforehand."], "members": [{"member": "VO(OtBu)3", "note": "ωB97M-V's reaction energy is 41 kJ/mol below CCSD(T)'s 401 (both electronic), so the main value is unsure.", "ωB97M-V": 349.3, "PBE0-D3(BJ)": 351.8, "r²SCAN-D4": 384.0, "ωB97M(2)": 395.6, "CCSD(T)": 390.2}, {"member": "NbO(OtBu)3", "ωB97M-V": 461.0, "PBE0-D3(BJ)": 450.4, "r²SCAN-D4": 451.6, "ωB97M(2)": 468.6, "CCSD(T)": 472.2}], "agreement": {"margin": 4.0, "all methods": {"on_each_member's_sign": {"agree": 2, "disagree": 0}, "on_each_pair's_order": {"agree": 1, "disagree": 0}}, "PBE0-D3(BJ) against ωB97M-V": {"on_each_member's_sign": {"agree": 2, "disagree": 0}, "on_each_pair's_order": {"agree": 1, "disagree": 0}, "mean_difference": -4.05, "mean_absolute_difference_as_percent_of_the_mean_size": 1.6, "mean_absolute_difference_in_changes_between_members_as_percent_of_their_mean_size": 11.7}, "r²SCAN-D4 against ωB97M-V": {"on_each_member's_sign": {"agree": 2, "disagree": 0}, "on_each_pair's_order": {"agree": 1, "disagree": 0}, "mean_difference": 12.7, "mean_absolute_difference_as_percent_of_the_mean_size": 5.4, "mean_absolute_difference_in_changes_between_members_as_percent_of_their_mean_size": 39.5}, "ωB97M(2) against ωB97M-V": {"on_each_member's_sign": {"agree": 2, "disagree": 0}, "on_each_pair's_order": {"agree": 1, "disagree": 0}, "mean_difference": 27.0, "mean_absolute_difference_as_percent_of_the_mean_size": 6.7, "mean_absolute_difference_in_changes_between_members_as_percent_of_their_mean_size": 34.6}, "CCSD(T) against ωB97M-V": {"on_each_member's_sign": {"agree": 2, "disagree": 0}, "on_each_pair's_order": {"agree": 1, "disagree": 0}, "mean_difference": 26.0, "mean_absolute_difference_as_percent_of_the_mean_size": 6.4, "mean_absolute_difference_in_changes_between_members_as_percent_of_their_mean_size": 26.6}}}, {"quantity": "the length of the bond that breaks, in Å", "methods_and_checks": ["Relaxed in PBE0-D3(BJ), in the DFT code. On 33 measured gas-phase bond lengths, PBE0-D3(BJ) is off by a mean of 0.009 Å (0.5%), and passes the marks that were set beforehand."], "members": [{"member": "VO(OtBu)3", "PBE0-D3(BJ)": 1.752}, {"member": "NbO(OtBu)3", "PBE0-D3(BJ)": 1.889}]}]}